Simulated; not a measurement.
{"formula": "NdBr3", "space_group": "Cmcm", "property": "one free layer's structure and bands, and the energy to peel it off the crystal", "method": {"name": "r²SCAN+rVV10, with HSE06 for the gap that is marked so", "program": "our DFT code", "known_error": "In our tests its exfoliation energies lay within the wide scatter of measurements for three crystals and 35% under the one measurement for a fourth, the gaps of 11 monolayers were on average a fifth narrower than tunnelling spectra give on a substrate (which itself narrows them), and the ionisation energies of three dichalcogenides were within 0.15 eV of the usual values on a substrate, so that with the narrow gaps their affinities came out 0.4 to 0.6 eV too large, while wide-gap BN's ionisation energy was 1.5 eV too small. Those tests were all without HSE06."}, "notes": ["The band edges leave out the 4f levels of Nd, which may really lie in the gap and set the ionisation energy or the affinity.", "The layer's values leave out spin–orbit coupling.", "The shortest contact between the crystal's layers is Br–Br.", "The layer was relaxed with about 14 Å of vacuum between its images, keeping its symmetry, and wasn't tested for distortions or unstable vibrations. Its cell is converged to about 0.3% by its stress, with any steps made between relaxations in fixed cells.", "The space group and the ground state are the bulk crystal's, as are the sizes of the errors in the later notes, though their warnings about the method hold for the layer too.", "The remaining notes are on the crystal's structure and ground state.", "Nd is calculated as trivalent, with its 4f electrons held in the core, so their moment and levels are left out. Its PAW file is pslibrary's, regenerated with an added f projector that was set by agreement with VASP.", "The gap in r²SCAN+rVV10 is usually too narrow, but the 4f levels that are left out, above all Pr's and Tb's, can really lie inside a wide gap, and make the real one narrower still."], "caution": "Some of these results are doubtful; see the notes after them.", "values": {"exfoliation_energy_meV_per_Å2": 15.1, "exfoliation_energy_meV_per_atom": 71, "layer_band_gap_eV": 3.4, "layer_gap_is_direct": true, "layer_valence_top_at": "Γ", "layer_conduction_bottom_at": "Γ", "layer_band_gap_hse06_eV": 4.06, "layer_ionisation_energy_eV": 7.21, "layer_electron_affinity_eV": 3.81, "layer_magnetic_order_without_4f_moments": "none", "layer_thickness_between_outermost_nuclei_Å": 4.37, "layer_strain_when_freed_percent": {"least": -0.8, "greatest": 0.2}, "layer_spacing_in_the_crystal_Å": 6.33, "shortest_contact_between_layers_Å": 3.85}, "structure": {"free_layer": {"layer_group_in_its_standard_setting": "pmmn", "cell": {"a": 4.081, "b": 9.179, "gamma": 90.0}, "columns": ["element", "x", "y", "height_Å"], "atoms": [["Nd", 0.75, 0.25, -0.13], ["Nd", 0.25, 0.75, 0.13], ["Br", 0.25, 0.25, -2.187], ["Br", 0.75, 0.5662, -1.342], ["Br", 0.75, 0.9338, -1.342], ["Br", 0.25, 0.0662, 1.342], ["Br", 0.25, 0.4338, 1.342], ["Br", 0.75, 0.75, 2.187]], "relaxed_in": "r²SCAN+rVV10"}, "bulk_crystal": {"cell": {"a": 4.113, "b": 12.658, "c": 9.165}, "sites": [["Nd", "4c", 0, 0.2433, 0.25], ["Br", "4c", 0, 0.5801, 0.25], ["Br", "8f", 0, 0.1447, 0.5648]], "relaxed_in": "r²SCAN+rVV10", "starting_structure": "a calculated one from the Materials Project"}}, "ground_state": {"method": "r²SCAN+rVV10", "program": "our DFT code", "energy_above_hull_meV_per_atom": 0, "magnetic_order_without_4f_moments": "none"}, "notes_on_the_results": {"notes": ["Where the edges lie is less sure than the gap, since other valleys may come close.", "In HSE06, by our DFT code, at the same positions and without spin–orbit coupling, the layer's gap is 4.06 eV, direct or nearly so. The crystal's gap in HSE06 is 3.65 eV."]}, "run_times": {"this_property": ["Our DFT code, r²SCAN+rVV10 single point, 9 runs (8 atoms): from 5 s to 12 s (both of those: 90 k-points) on 4 vCPUs (AMD EPYC), summing to 90 s.", "Our DFT code, r²SCAN+rVV10 relaxation in a fixed cell, 4 runs (8 atoms, 18 k-points, cell with vacuum, 4 steps): 16 to 18 s each on 4 vCPUs (AMD EPYC), summing to 66 s.", "Our DFT code, r²SCAN+rVV10 single point with band energies (8 atoms, 18 k-points, bands at 32 k-points, cell with vacuum): 11 s on 16 vCPUs (AMD EPYC).", "Our DFT code, r²SCAN+rVV10 single point with band energies (8 atoms, 18 k-points, bands at 9 k-points, cell with vacuum): 13 s on 4 vCPUs (AMD EPYC).", "Our DFT code, HSE06 single point with band energies (8 atoms, 10 k-points, bands at 3 k-points, cell with vacuum): 60 s on 32 vCPUs (AMD EPYC).", "Our DFT code, HSE06 single point (8 atoms, 48 k-points): 22 s on 16 vCPUs (AMD EPYC).", "Together these used 52 vCPU-minutes."]}}